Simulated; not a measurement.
{"formula": "InTaO4", "space_group": "P2/c", "property": "an insulator's quasiparticle gap, as photoemission measures it", "method": {"name": "G₀W₀, starting from the crystal as relaxed in r²SCAN", "program": "dft", "settings": {"start": "HSE06"}, "as_run": ["G₀W₀ from HSE06, by the DFT code, on the structure that r²SCAN relaxed in the DFT code, with the screening's full dependence on frequency and without spin–orbit coupling or phonons."], "by_quantity": ["band gap, least direct gap: G₀W₀ from HSE06"], "in_general": "One step of many-body perturbation theory corrects a starting functional's band edges for screened exchange and correlation. Excitons, phonons and spin–orbit coupling, which usually lower absorption edges, are left out. Started from r²SCAN it averaged 0.1 eV above 24 simple solids' measured gaps, and started from HSE06 0.3, scattering by 0.2. From r²SCAN, shallow filled d levels left gaps too narrow, by 1.4 eV in CuCl and 0.5 in ZnO, probably partly because our basis is incomplete. The DFT code calculates the quasiparticle levels. Our own scripts extrapolate them in plane waves and k-points, interpolate the corrections onto the crystal's denser bands, and for heavy atoms may estimate spin–orbit coupling from its effect in r²SCAN."}, "notes": ["G₀W₀ from HSE06, by the DFT code, on the structure that r²SCAN relaxed in the DFT code, with the screening's full dependence on frequency and without spin–orbit coupling or phonons."], "caution": "Some of these results are doubtful; see the notes after them.", "values": {"band_gap_by_G₀W₀_from_HSE06_in_eV": 6.13, "least_direct_gap_by_G₀W₀_from_HSE06_in_eV": 6.33, "excess_of_the_least_direct_gap_over_the_band_gap_by_G₀W₀_from_HSE06_in_eV": 0.2}, "structure": {"cell": {"a": 4.843, "b": 5.799, "c": 5.168, "beta": 91.31}, "sites": [["In", "2e", 0, 0.1772, 0.25], ["Ta", "2f", 0.5, 0.6733, 0.25], ["O", "4g", 0.2404, 0.1202, 0.5994], ["O", "4g", 0.2856, 0.3969, 0.0633]], "relaxed_in": "r²SCAN", "starting_structure": "a measured one from the Crystallography Open Database"}, "notes_on_the_results": {"notes": ["Band gap by G₀W₀: 6.13 eV, indirect, from a point near k = (0.33, 0, −0.26) to a point near k = (0.13, 0, 0.45). The least direct gap is 6.33 eV, at a point near k = (0.09, 0, 0.4). Here k is in the reciprocal axes of the conventional cell.", "In HSE06, G₀W₀'s two edge states lie 5.33 eV apart. With bare exact exchange in place of HSE06's exchange and correlation they would lie 14.3 eV apart, so screening takes back 8.2 eV. The quasiparticles' weights Z are 0.79 at the top and 0.84 at the bottom.", "Convergence: 32 k-points, with the screening and the empty bands cut off at 100 eV, give an unconverged 5.83 eV. Extrapolating the mesh, from 16 and 32 points, changes that by −0.01 eV. Extrapolating the basis, by runs with harder PAW files and cutoffs of up to 260 eV on a coarser mesh, from r²SCAN, and by a remainder that is fitted to higher cutoffs in small cells, changes it by +0.31 eV. An edge lies between the mesh's points, where the correction is interpolated. The numerical error is about ±0.08 eV, mostly from the basis.", "Spin–orbit coupling changes r²SCAN's gap by under 0.02 eV."], "on_the_method": {"caveats": ["An edge lies between the mesh's points, where the correction is interpolated. The numerical error is about ±0.08 eV, mostly from the basis."], "uncertainty_of_the_calculation": {"band gap": "0.08 eV"}}}, "run_times": {"this_calculation": ["G₀W₀@HSE06 quasiparticle energies with their ground state (12 atoms, 16 k-points, 379 bands, 100 eV screening cutoff): 10 min on 4 vCPUs (Intel Xeon).", "G₀W₀@HSE06 quasiparticle energies with their ground state (12 atoms, 32 k-points, 379 bands, 100 eV screening cutoff): 6.4 min on 16 vCPUs (AMD EPYC).", "G₀W₀@r²SCAN quasiparticle energies with their ground state, 3 runs (12 atoms, 4 k-points): from 18 s (379 bands, 100 eV screening cutoff) to 5.7 min (770 bands, 165 eV screening cutoff) on 4 vCPUs, summing to 8.7 min.", "G₀W₀@r²SCAN quasiparticle energies with their ground state (12 atoms, 4 k-points, 1,453 bands, 260 eV screening cutoff): 3.6 min on 16 vCPUs (AMD EPYC).", "r²SCAN single point with band energies, 2 runs (12 atoms, 72 k-points): 5 s (bands at 9 k-points) and 11 s (bands at 5 k-points) on 4 vCPUs (Intel Xeon).", "r²SCAN+SOC single point with band energies (12 atoms, 72 k-points, with a search for the band edges over many further k-points): 1.9 min on 16 vCPUs (AMD EPYC).", "Together these used 4.5 vCPU-hours."]}}